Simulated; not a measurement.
{"formula": "TiVO4", "space_group": "C2/m", "property": "shifts of the vibrations at Γ with pressure", "method": {"name": "harmonic modes at Γ, from force constants by displacements in r²SCAN+U, in cells with 2% less and more volume, with the shape and atoms relaxed, in the same magnetic order", "program": "The DFT code, with our own scripts for the modes and their slopes", "known_error": "We haven't tested a magnet's slopes against measurement, but in 14 insulators without moments, half of 62 measured slopes, all under 10 cm⁻¹ per GPa, were met within 0.4."}, "notes": ["A Grüneisen parameter is −d ln ν/d ln V, and a slope is that times the frequency over the bulk modulus, both at zero pressure and 0 K.", "In our tests, two codes' Grüneisen parameters differed by up to 0.15 for lines above 170 cm⁻¹, and mostly by up to 0.4 for those from 90 to 150, and none under 90 was compared. For a line near 90 cm⁻¹ that pressure softens fast, they were −5.9 and −4.4.", "Polar modes are taken at their transverse frequencies.", "The cell's angles change too, so the axes' changes needn't add up to the volume's.", "The remaining notes are on the crystal's structure and ground state.", "r²SCAN+U can choose the wrong magnetic order, or give one to a crystal that really has none.", "A U can give moments to a compound with one d electron that really has none, as it does the metal SrVO₃, and VO₂, whose ions really pair."], "caution": "The crystal's structure or ground state is in some doubt; see the notes after the results.", "values": {"highest_mode_slope_cm-1_per_GPa": 3.9, "highest_mode_gruneisen_parameter": 0.78, "least_gruneisen_parameter_of_modes_from_50_cm-1": -1.6, "modes": [{"frequency_cm-1": 133, "symmetry": "Bg", "allowed_in": "Raman", "gruneisen_parameter": 0.8, "slope_cm-1_per_GPa": 0.6, "kinetic_energy_and_motion": "Ti 75%"}, {"frequency_cm-1": 136, "symmetry": "Ag", "allowed_in": "Raman", "gruneisen_parameter": 1.3, "slope_cm-1_per_GPa": 1.0, "kinetic_energy_and_motion": "Ti 45%, V 37%, O 18%"}, {"frequency_cm-1": 158, "symmetry": "Ag", "allowed_in": "Raman", "gruneisen_parameter": -1.6, "slope_cm-1_per_GPa": -1.4, "kinetic_energy_and_motion": "O 74%, Ti 18%"}, {"frequency_cm-1": 191, "symmetry": "Au", "allowed_in": "infrared", "gruneisen_parameter": 1.83, "slope_cm-1_per_GPa": 2.0, "kinetic_energy_and_motion": "Ti 55%, V 23%, O 22%"}, {"frequency_cm-1": 194, "symmetry": "Bg", "allowed_in": "Raman", "gruneisen_parameter": -0.08, "slope_cm-1_per_GPa": -0.1, "kinetic_energy_and_motion": "O 57%, V 31%"}, {"frequency_cm-1": 218, "symmetry": "Ag", "allowed_in": "Raman", "gruneisen_parameter": 0.35, "slope_cm-1_per_GPa": 0.4, "kinetic_energy_and_motion": "V 55%, O 30%, Ti 15%"}, {"frequency_cm-1": 223, "symmetry": "Bu", "allowed_in": "infrared", "gruneisen_parameter": -0.51, "slope_cm-1_per_GPa": -0.7, "kinetic_energy_and_motion": "O 62%, Ti 30%"}, {"frequency_cm-1": 240, "symmetry": "Bg", "allowed_in": "Raman", "gruneisen_parameter": -1.26, "slope_cm-1_per_GPa": -1.7, "kinetic_energy_and_motion": "O 97%"}, {"frequency_cm-1": 253, "symmetry": "Au", "allowed_in": "infrared", "gruneisen_parameter": -1.13, "slope_cm-1_per_GPa": -1.6, "kinetic_energy_and_motion": "O 79%"}, {"frequency_cm-1": 268, "symmetry": "Bg", "allowed_in": "Raman", "gruneisen_parameter": 0.32, "slope_cm-1_per_GPa": 0.5, "kinetic_energy_and_motion": "O 48%, V 47%"}, {"frequency_cm-1": 287, "symmetry": "Bu", "allowed_in": "infrared", "gruneisen_parameter": 3.02, "slope_cm-1_per_GPa": 4.9, "kinetic_energy_and_motion": "O 55%, Ti 36%"}, {"frequency_cm-1": 290, "symmetry": "Ag", "allowed_in": "Raman", "gruneisen_parameter": 0.47, "slope_cm-1_per_GPa": 0.8, "kinetic_energy_and_motion": "O 73%, Ti 19%"}, {"frequency_cm-1": 302, "symmetry": "Bu", "allowed_in": "infrared", "gruneisen_parameter": -1.0, "slope_cm-1_per_GPa": -1.7, "kinetic_energy_and_motion": "O 87%"}, {"frequency_cm-1": 304, "symmetry": "Au", "allowed_in": "infrared", "gruneisen_parameter": -0.79, "slope_cm-1_per_GPa": -1.4, "kinetic_energy_and_motion": "O 81%"}, {"frequency_cm-1": 321, "symmetry": "Bu", "allowed_in": "infrared", "gruneisen_parameter": 1.21, "slope_cm-1_per_GPa": 2.2, "kinetic_energy_and_motion": "O 84%"}, {"frequency_cm-1": 348, "symmetry": "Ag", "allowed_in": "Raman", "gruneisen_parameter": 2.37, "slope_cm-1_per_GPa": 4.7, "kinetic_energy_and_motion": "O 61%, Ti 25%"}, {"frequency_cm-1": 402, "symmetry": "Ag", "allowed_in": "Raman", "gruneisen_parameter": 1.36, "slope_cm-1_per_GPa": 3.1, "kinetic_energy_and_motion": "O 88%"}, {"frequency_cm-1": 407, "symmetry": "Bu", "allowed_in": "infrared", "gruneisen_parameter": 1.97, "slope_cm-1_per_GPa": 4.5, "kinetic_energy_and_motion": "V 59%, Ti 21%, O 19%; stretches V–O"}, {"frequency_cm-1": 436, "symmetry": "Ag", "allowed_in": "Raman", "gruneisen_parameter": 0.67, "slope_cm-1_per_GPa": 1.6, "kinetic_energy_and_motion": "O 55%, Ti 35%"}, {"frequency_cm-1": 451, "symmetry": "Bu", "allowed_in": "infrared", "gruneisen_parameter": 1.04, "slope_cm-1_per_GPa": 2.6, "kinetic_energy_and_motion": "O 65%, V 28%"}, {"frequency_cm-1": 455, "symmetry": "Ag", "allowed_in": "Raman", "gruneisen_parameter": 1.11, "slope_cm-1_per_GPa": 2.9, "kinetic_energy_and_motion": "O 63%, V 30%; stretches V–O"}, {"frequency_cm-1": 471, "symmetry": "Au", "allowed_in": "infrared", "gruneisen_parameter": 3.11, "slope_cm-1_per_GPa": 8.3, "kinetic_energy_and_motion": "O 81%, V 16%; stretches V–O"}, {"frequency_cm-1": 474, "symmetry": "Bu", "allowed_in": "infrared", "gruneisen_parameter": 0.95, "slope_cm-1_per_GPa": 2.5, "kinetic_energy_and_motion": "O 84%"}, {"frequency_cm-1": 497, "symmetry": "Ag", "allowed_in": "Raman", "gruneisen_parameter": 0.77, "slope_cm-1_per_GPa": 2.2, "kinetic_energy_and_motion": "O 92%"}, {"frequency_cm-1": 507, "symmetry": "Bg", "allowed_in": "Raman", "gruneisen_parameter": 2.84, "slope_cm-1_per_GPa": 8.1, "kinetic_energy_and_motion": "O 88%; stretches V–O"}, {"frequency_cm-1": 513, "symmetry": "Bu", "allowed_in": "infrared", "gruneisen_parameter": 0.78, "slope_cm-1_per_GPa": 2.3, "kinetic_energy_and_motion": "O 87%; stretches V–O"}, {"frequency_cm-1": 539, "symmetry": "Ag", "allowed_in": "Raman", "gruneisen_parameter": 0.88, "slope_cm-1_per_GPa": 2.7, "kinetic_energy_and_motion": "O 70%, Ti 22%"}, {"frequency_cm-1": 597, "symmetry": "Au", "allowed_in": "infrared", "gruneisen_parameter": 1.87, "slope_cm-1_per_GPa": 6.3, "kinetic_energy_and_motion": "O 97%; stretches V–O"}, {"frequency_cm-1": 653, "symmetry": "Bg", "allowed_in": "Raman", "gruneisen_parameter": 1.65, "slope_cm-1_per_GPa": 6.1, "kinetic_energy_and_motion": "O 98%; stretches V–O"}, {"frequency_cm-1": 702, "symmetry": "Bu", "allowed_in": "infrared", "gruneisen_parameter": 1.45, "slope_cm-1_per_GPa": 5.8, "kinetic_energy_and_motion": "O 92%"}, {"frequency_cm-1": 706, "symmetry": "Ag", "allowed_in": "Raman", "gruneisen_parameter": 1.57, "slope_cm-1_per_GPa": 6.3, "kinetic_energy_and_motion": "O 93%; stretches V–O"}, {"frequency_cm-1": 887, "symmetry": "Ag", "allowed_in": "Raman", "gruneisen_parameter": 0.76, "slope_cm-1_per_GPa": 3.8, "kinetic_energy_and_motion": "O 83%, V 17%; stretches V–O"}, {"frequency_cm-1": 888, "symmetry": "Bu", "allowed_in": "infrared", "gruneisen_parameter": 0.78, "slope_cm-1_per_GPa": 3.9, "kinetic_energy_and_motion": "O 86%; stretches V–O"}], "bulk_modulus_GPa": 177, "percent_change_of_axes_for_1_percent_of_volume": {"a": 0.36, "b": 0.34, "c": 0.27}}, "structure": {"cell": {"a": 12.203, "b": 3.741, "c": 6.45, "beta": 106.91}, "sites": [["Ti", "4i", 0.1006, 0, 0.197], ["V", "4i", 0.1982, 0, 0.7809], ["O", "4i", 0.0576, 0, 0.8724], ["O", "4i", 0.1337, 0, 0.5147], ["O", "4i", 0.2614, 0, 0.1454], ["O", "4i", 0.3593, 0, 0.7856]], "relaxed_in": "r²SCAN+U (U = 1.4 eV on Ti and 1 eV on V)", "starting_structure": "a calculated one from the Alexandria database"}, "ground_state": {"method": "r²SCAN+U", "program": "dft", "energy_above_hull_meV_per_atom": 5, "magnetic_order": "ferromagnetic", "kind_of_order_is_decided_in_this_method": false}, "notes_on_the_results": {"notes": ["A separate calculation of its harmonic spectrum, by frozen waves, found no imaginary mode at its own wavevectors.", "The remaining notes are on the crystal's structure and ground state.", "The magnetic order is undecided, since the lowest states are too close to rank with confidence."]}, "run_times": {"this_property": ["r²SCAN+U relaxation in a fixed cell, 9 runs (12 atoms, 288 k-points, spin-polarised): from 15 s (2 steps) to 44 s (7 steps) on 16 vCPUs (AMD EPYC), summing to 4.1 min.", "r²SCAN+U finite-difference Γ-point phonons with their ground state, 3 runs (12 atoms, 160 k-points, spin-polarised): 2.8 to 3.4 min each on 16 vCPUs (AMD EPYC), summing to 9.1 min.", "Together these used 3.5 vCPU-hours."]}}